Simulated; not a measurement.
{"formula": "CaMnF5", "space_group": "C2/c", "property": "electric field gradients and quadrupole couplings", "method": {"name": "r²SCAN+U (U = 1.7 eV on Mn)", "program": "dft", "known_error": "In our tests on 74 crystals, none a known magnet or with a U, 83 quadrupole couplings lay typically 10% from the measured ones, but small ones can be far off, and in four salts with nearly degenerate d orbitals Fe's Mössbauer splittings were mostly 1.6 to 3 times too large."}, "notes": ["The gradients are for atoms at rest. Vzz is the tensor's principal value of largest size. A coupling is the size of eQVzz/h, for the isotope's tabulated quadrupole moment Q (Stone, IAEA, INDC(NDS)-0833, 2021). A site's number counts its element's sites in the structure's order.", "The gradients are those of the magnetic state, whose order, uneven filling of the orbitals or slight distortion can give a site a gradient or an asymmetry that the structure's symmetry forbids. Where it makes a site's atoms differ, the largest is given. An NQR line leaves out the hyperfine field of that order, which would split it.", "The remaining notes are on the crystal's structure and ground state.", "In our tests on five chlorides and bromides, the gap in r²SCAN with a U was up to 1.5 eV too narrow. We have tested no fluoride, whose gap may be several eV too narrow.", "r²SCAN+U can choose the wrong magnetic order, or give one to a crystal that really has none."], "caution": "Some of these results are doubtful; see the notes after them.", "structure": {"cell": {"a": 9.009, "b": 6.376, "c": 7.877, "beta": 116.19}, "sites": [["Ca", "4e", 0, 0.4552, 0.25], ["Mn", "4a", 0, 0, 0], ["F", "4e", 0, 0.0946, 0.25], ["F", "8f", 0.0104, 0.2971, 0.9682], ["F", "8f", 0.2253, 0.0163, 0.6167]], "relaxed_in": "r²SCAN+U (U = 1.7 eV on Mn)", "starting_structure": "a calculated one from the Materials Project"}, "values": {"sites": {"Ca": {"Vzz_1e21_V_per_m2": 1.08, "asymmetry": 0.88, "isotope": "43Ca", "quadrupole_coupling_size_MHz": 1.07, "highest_NQR_line_MHz": 0.209}, "Mn": {"Vzz_1e21_V_per_m2": -6.86, "asymmetry": 0.72, "Vzz_axis": "at 90° to its shortest bond (to F)", "isotope": "55Mn", "quadrupole_coupling_size_MHz": 54.7, "highest_NQR_line_MHz": 15.2}, "F1": {"Vzz_1e21_V_per_m2": 6.18, "asymmetry": 0.84}, "F2": {"Vzz_1e21_V_per_m2": 7.97, "asymmetry": 0.58}, "F3": {"Vzz_1e21_V_per_m2": 11.8, "asymmetry": 0.04}}}, "ground_state": {"method": "r²SCAN+U", "program": "dft", "energy_above_hull_meV_per_atom": 0, "magnetic_order": "antiferromagnetic"}, "notes_on_the_results": {"notes": ["By Löwdin's projections, Mn's d orbitals hold 4.85 electrons, and dxy + dx²−y² − (dxz + dyz)/2 − dz² is −0.49, with z along the axis of Vzz. These counts move charge from anions to cations, so they compare only between sites with like neighbours, and to about 0.03 electron. A positive imbalance makes Vzz more positive, but uneven p orbitals, which aren't counted, often outweigh it.", "Where the asymmetry is near 1, Vzz's sign and axis say little.", "The remaining notes are on the crystal's structure and ground state.", "The electrons with a U may settle in several states, and this is the lowest that a search found in this cell."]}, "run_times": {"this_property": ["r²SCAN+U single point with electric field gradients (14 atoms, 192 k-points, spin-polarised): 19 s on 16 vCPUs (AMD EPYC).", "r²SCAN+U single point (14 atoms, 192 k-points, spin-polarised): 26 s on 16 vCPUs (AMD EPYC).", "Together these used 12 vCPU-minutes."]}}